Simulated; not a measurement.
{"formula": "BaGeAs2", "space_group": "C2/c", "property": "relaxed structure and formation energy", "method": {"name": "r²SCAN+rVV10", "program": "dft"}, "notes": ["A learned potential took the relaxation's first steps, and DFT finished it. No distortion of lower symmetry was looked for, except any that an order of spins or orbitals brings, so the crystal may be unstable against one.", "The hull is built from a list of measured and predicted phases of these elements, in the same method. Most of those were relaxed by a learned potential and then loosely by DFT, which in a few left the potential's cell as it was.", "A label such as Ba1 counts that element's sites, in the structure's order.", "The formation energy is relative to bcc Ba, diamond Ge and grey As."], "caution": "Some of these results are doubtful; see the notes after them.", "structure": {"cell": {"a": 10.971, "b": 10.974, "c": 15.217, "beta": 100.25}, "sites": [["Ba", "8f", 0.029, 0.1802, 0.3987], ["Ba", "8f", 0.2112, 0.4433, 0.1156], ["Ge", "8f", 0.1031, 0.1873, 0.6627], ["Ge", "8f", 0.1461, 0.4378, 0.8329], ["As", "4e", 0, 0.4177, 0.25], ["As", "4e", 0, 0.95, 0.25], ["As", "8f", 0.0404, 0.3221, 0.9333], ["As", "8f", 0.1987, 0.0529, 0.566], ["As", "8f", 0.2343, 0.1905, 0.251]], "relaxed_in": "r²SCAN+rVV10", "before_relaxation": {"source": "a calculated one from the Alexandria database", "space_group": "C2/c", "cell": {"a": 11.22, "b": 11.201, "c": 15.34, "beta": 100.17}, "sites": [["Ba", "8f", 0.0242, 0.1748, 0.399], ["Ba", "8f", 0.2079, 0.4489, 0.1178], ["Ge", "8f", 0.104, 0.1883, 0.6618], ["Ge", "8f", 0.1443, 0.4379, 0.8335], ["As", "4e", 0, 0.4144, 0.25], ["As", "4e", 0, 0.9463, 0.25], ["As", "8f", 0.0273, 0.3344, 0.934], ["As", "8f", 0.1928, 0.0452, 0.566], ["As", "8f", 0.2345, 0.1926, 0.2486]]}}, "values": {"formation_energy_eV_per_atom": -0.749, "energy_above_hull_meV_per_atom": 19, "cohesive_energy_eV_per_atom": 3.85, "band_gap_eV": 0.88, "gap_is_direct": false, "least_direct_gap_eV": 0.93, "density_g_per_cm3": 5.3, "volume_Å3_per_atom": 28.17, "magnetic_order": "none", "dimensions_of_bonding": 3, "is_polar": false, "nearest_neighbours_Å": {"Ge–As": 2.42, "Ba–As": 3.2}, "neighbours": {"Ba1": "8 As (7 at 3.20 to 3.68 and 1 at 4.15 Å), 2 Ba at 3.89 Å and 1 Ge at 3.96 Å", "Ba2": "8 As at 3.32 to 4.15 Å, 2 Ge at 3.74 and 3.89 Å and 2 Ba at 3.89 Å [1 more As at 4.77 Å]", "Ge1 and Ge2": "4 As at 2.42 to 2.45 Å [GeAs₄ tetrahedron, angles 103 to 118°]", "As1, As2 and As5": "2 Ge at 2.42 to 2.44 Å (99 to 103° apart) and 4 Ba at 3.35 to 3.46 Å", "As3": "2 Ge at 2.43 and 2.45 Å (106° apart) and 4 Ba (2 at 3.20 to 3.33 and 2 at 3.75 to 4.15 Å)", "As4": "2 Ge at 2.44 and 2.45 Å (105° apart) and 4 Ba (3 at 3.20 to 3.68 and 1 at 4.15 Å)"}, "shortest_distances_of_other_pairs_Å": {"Ge–Ge": 3.71}, "lowest_mixture_of_other_formulas": [{"formula": "BaGe2As2", "space_group": "P4_2mc", "share_of_atoms": 0.625, "formation_energy_eV_per_atom": -0.634, "structure_is_from": "the Materials Project"}, {"formula": "BaAs2", "space_group": "Pc", "share_of_atoms": 0.375, "formation_energy_eV_per_atom": -0.992, "structure_is_from": "the Materials Project"}], "energy_above_that_mixture_meV_per_atom": 19}, "notes_on_the_results": {"notes": ["Through its 8 As, Ba1 shares faces with 3 Ba, edges with 6 Ba and 5 Ge, and corners with 2 Ba and 6 Ge. Through its 8 As, Ba2 shares faces with 2 Ba, edges with 6 Ba and 7 Ge, and corners with 6 Ba and 2 Ge. Through its 4 As, each Ge shares edges with 6 Ba, and corners with 4 Ba and 4 Ge (Ge–As–Ge 99 to 106°).", "Another structure of this formula, one built by analogy in space group I-42d, lies 24 meV per atom above the crystal.", "No moments survive from a start with parallel spins.", "The band gap is indirect, from a point near k = (0.2, 0.17, −0.05) to the zone-boundary point k = (0, 0, 0.5). At their nearest, the two edges' k-points lie 0.26 Å⁻¹ apart. The least direct gap lies at Γ. Here k is in the reciprocal axes of the conventional cell.", "At its size, the gap in r²SCAN+rVV10 is typically 20 to 40% too narrow, by our tests, and can be under half the real one."], "on_the_method": {"known_error": "On compounds with a large volume per atom in our tests, it missed measured formation enthalpies by 0.06 eV per atom and volumes by 1.7% on average. Its competing phases and elements may have used any of our builds. Put on one zero, their energies agreed within 0.13 meV per atom in nine of ten, but about one magnetic run in fifty ended in another state."}}, "run_times": {"relaxation_and_ground_state": ["The learned potential PET-MAD, first guess at the structure, which DFT may not use (32 atoms): 19 s on 4 vCPUs (AMD EPYC).", "r²SCAN+rVV10 single point, 2 runs (32 atoms): 25 s (12 k-points, spin-polarised) and 32 s (48 k-points) on 16 vCPUs (Intel Xeon).", "r²SCAN+rVV10 relaxation (32 atoms, 24 k-points, 7 steps): 36 s on 16 vCPUs (Intel Xeon).", "r²SCAN+rVV10 single point with band energies, 3 runs (32 atoms, 30 k-points): from 36 s (bands at 15 k-points) to 79 s (bands at 52 k-points) on 16 vCPUs (Intel Xeon), summing to 2.8 min.", "Together these used 70 vCPU-minutes."]}}